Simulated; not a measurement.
{"material": "AlN with Ca on 16.7% of the cation sites and Si on 16.7% of the cation sites, as a (0001) film at -1% biaxial strain", "series": ["AlN with 8 X on cation sites and 8 Si on cation sites, in a cell of 48 formula units, as a film at -1% strain: the element X changes", "AlN with 8 Ca on cation sites and 8 X on cation sites, in a cell of 48 formula units, as a film at -1% strain: the element X changes", "AlN with n Ca on cation sites and n Si on cation sites, in a cell of 48 formula units, as a film at -1% strain: the number n changes", "AlN with 8 Ca on cation sites and 8 Si on cation sites, in a cell of 48 formula units, as a film: the strain changes"], "method": "Plane-wave PAW DFT in our DFT code, with static nuclei, in a neutral periodic cell of 48 formula units, Al32Ca8Si8N48. Structures were searched with the learned potential PET-MAD, which also proposed the steps, and relaxed on r²SCAN+rVV10's forces at the k-point (¼, ¼, ¼). Values in r²SCAN, PBEsol and LDA are each relaxed again in that functional, on its own lattice, and HSE06's are single points on the r²SCAN+rVV10 structures. Energies, gaps and charges are taken on four k-points that include Γ, after a search for lower electronic states, which also tries spin in the main method, and in the others if the gap is narrow. A gap is between the last filled and the first empty level there, a defect's included. The smooth cutoff is centred at 570 eV, or 510 eV in HSE06. The film is a bulk cell with no surfaces, whose plane is held at this strain from the same composition's stress-free wurtzite phase (positive is tensile). Its height is free. The cations are in one fixed quasi-random arrangement. Coordinations are Hoppe's effective ones, with their weighted bond lengths. The layered structure is the wurtzite's own cell, relaxed with each column's mean buckling held at zero, so it needn't be a minimum. Two cells' levels are lined up by the mean electrostatic potential at their N atoms. There is no vibrational, surface or interface energy.", "known_errors": ["The checks against measurements give mean differences, for r²SCAN+rVV10 unless another method is named. Our marks were set beforehand. A value's is in brackets, and changes between compositions or stresses have to be within 50% of their size, with 80% going the right way.", "The lattice constant a, against AlScN and GaScN films: 0.8% off on 13 values (mark 1%); the changes are 31% off; 9 of 9 go the right way. This met our marks.", "The ratio c/a, against AlScN, AlBN, GaScN and ZnMgO films: 0.9% off on 20 values (mark 1.5%); the changes are 33% off; 12 of 12 go the right way. This met our marks.", "The HSE06 gap, against AlScN, AlBN, AlYN and ZnMgO films: 12% off on 13 values (mark 10%); the changes are 39% off; 7 of 8 go the right way. This missed our marks.", "The dopant's share past which rock salt is lower than wurtzite, against where it first appears in films: 33% off on 4 values (mark 25%). This missed our marks. It's 49% against 35 to 40% in AlScN, 37% against 58% in ZnMgO, and 19% against 30% in AlCrN.", "Other dopants weren't checked, nor the effects of vacancies or strain.", "VASP's r²SCAN+rVV10 differs by 1% on 7 energies (of 339 meV per formula unit on average).", "In undoped crystals, on 33 energies (of 350 meV per formula unit on average), the differences from the RPA are 3% for r²SCAN+rVV10, 5% for r²SCAN, 9% for PBEsol, 6% for LDA and 4% for HSE06.", "A doped cell's stress-free phases are searched twice, the second time harder. So a lower form may remain.", "Another quasi-random arrangement of the dopants changed 36 energies between phases by 5% on average, and 27 meV per formula unit at most."], "energy_over_the_wurtzite_phase_meV_per_formula_unit": {"layered hexagonal (held flat)": {"r²SCAN+rVV10": 536.4, "r²SCAN": 531.3, "PBEsol": 497.5, "LDA": 509.9, "HSE06": 534.1, "methods_agree_on_the_sign": "yes"}}, "lowest_of_these": {"r²SCAN+rVV10": "wurtzite", "r²SCAN": "wurtzite", "PBEsol": "wurtzite", "LDA": "wurtzite", "HSE06": "wurtzite"}, "changes": {"from": "AlN with Ca on 16.7% of the cation sites and Si on 16.7% of the cation sites, as a (0001) film at 0% biaxial strain", "the layered hexagonal (held flat) phase's energy over the wurtzite phase's, in meV per formula unit": {"r²SCAN+rVV10": 52.0, "r²SCAN": 46.2, "PBEsol": 58.8, "LDA": 64.0, "HSE06": 50.2, "methods_agree_on_the_sign": "yes"}, "the wurtzite phase's gap, in eV": {"r²SCAN+rVV10": 0.08, "r²SCAN": 0.08, "PBEsol": 0.07, "LDA": 0.07, "HSE06": 0.07, "methods_agree_on_the_sign": "yes"}, "the wurtzite phase's last filled and first empty levels, in eV": {"HSE06": [0.0, 0.08]}}, "phases": {"wurtzite": {"search": "PET-MAD relaxed 17 starts, of which 17 kept this phase, and r²SCAN+rVV10 refined 1.", "r²SCAN+rVV10": {"a_A": 3.149, "c_A": 5.112, "c_over_a": 1.623, "mean_u": 0.3804, "least_and_most_buckling_of_a_column_A": [0.21, 0.78], "volume_per_cation_site_A3": 21.95, "by_element": {"Al": {"coordination": 3.8, "bond_A": 1.885, "bader_charge_e": 2.49}, "Ca": {"coordination": 4.0, "bond_A": 2.244, "bader_charge_e": 1.42}, "Si": {"coordination": 3.8, "bond_A": 1.766, "bader_charge_e": 3.13}, "N": {"coordination": 3.3, "bond_A": 1.862, "bader_charge_e": -2.42}}, "mean_stress_in_the_plane_GPa": -3.9}, "r²SCAN": {"a_A": 3.154, "c_A": 5.12}, "PBEsol": {"a_A": 3.156, "c_A": 5.116}, "LDA": {"a_A": 3.13, "c_A": 5.072}, "gap_eV": {"r²SCAN+rVV10": 2.99, "r²SCAN": 3.0, "PBEsol": 2.43, "LDA": 2.64, "HSE06": 3.75}}, "layered hexagonal (held flat)": {"r²SCAN+rVV10": {"a_A": 3.149, "c_A": 5.009, "c_over_a": 1.591, "mean_u": 0.5, "least_and_most_buckling_of_a_column_A": [0.0, 0.0], "volume_per_cation_site_A3": 21.51, "by_element": {"Al": {"coordination": 3.5, "bond_A": 1.835, "bader_charge_e": 2.49}, "Ca": {"coordination": 4.3, "bond_A": 2.223, "bader_charge_e": 1.41}, "Si": {"coordination": 3.7, "bond_A": 1.728, "bader_charge_e": 3.12}, "N": {"coordination": 3.1, "bond_A": 1.815, "bader_charge_e": -2.42}}, "mean_stress_in_the_plane_GPa": -19.9}, "r²SCAN": {"a_A": 3.154, "c_A": 5.14}, "PBEsol": {"a_A": 3.156, "c_A": 4.898}, "LDA": {"a_A": 3.13, "c_A": 4.778}, "gap_eV": {"r²SCAN+rVV10": 2.33, "r²SCAN": 2.12, "PBEsol": 2.02, "LDA": 2.26, "HSE06": 3.07}, "last_filled_and_first_empty_levels'_shifts_from_the_wurtzite_phase_eV": {"HSE06": [-0.08, -0.76]}}}, "r²SCAN+rVV10_structure_of_the_wurtzite_phase": {"cell_A": [[9.446, 0.0, 0.0], [0.0, 10.908, 0.0], [0.0, 0.0, 10.224]], "fractional_positions": {"Al": "0.9967 0.9997 0.9987; 0.1741 0.2461 0.0023; 0.0022 0.1565 0.2474; 0.9984 0.9984 0.4990; 0.1659 0.2568 0.5020; 0.0002 0.1689 0.7478; 0.1645 0.4202 0.7361; 0.9871 0.6667 0.2526; 0.1626 0.9126 0.2494; 0.9998 0.5012 0.5066; 0.9985 0.6646 0.7468; 0.1513 0.9063 0.7492; 0.3339 0.1587 0.2504; 0.4994 0.4205 0.2483; 0.5016 0.2579 0.4929; 0.3281 0.5022 0.0201; 0.5003 0.7299 0.0031; 0.5092 0.9165 0.2594; 0.5124 0.7499 0.4945; 0.5166 0.9024 0.7480; 0.8418 0.2573 0.9939; 0.6701 0.1679 0.2552; 0.6684 0.0038 0.5011; 0.8375 0.2479 0.4983; 0.6698 0.1771 0.7408; 0.8413 0.4173 0.7444; 0.6709 0.4945 0.0080; 0.8275 0.9172 0.2628; 0.6693 0.4992 0.4970; 0.8307 0.7532 0.5089; 0.6748 0.6621 0.7434; 0.8364 0.9285 0.7432", "Ca": "0.1579 0.4044 0.2463; 0.3334 0.9855 0.9848; 0.3309 0.9960 0.4994; 0.3389 0.1599 0.7423; 0.5093 0.4235 0.7652; 0.3374 0.6938 0.7548; 0.6544 0.0191 0.9922; 0.8211 0.7610 0.9829", "Si": "0.0010 0.4983 0.9990; 0.1625 0.7363 0.0064; 0.1474 0.7481 0.4955; 0.5023 0.2643 0.0130; 0.3336 0.6647 0.2536; 0.3260 0.4992 0.5047; 0.8326 0.4186 0.2481; 0.6699 0.6652 0.2603", "N": "0.9932 0.9904 0.1888; 0.1665 0.2148 0.1786; 0.0027 0.1655 0.4339; 0.1688 0.4278 0.4593; 0.0067 0.0068 0.6821; 0.1454 0.2619 0.6829; 0.0082 0.1691 0.9376; 0.1592 0.4192 0.9609; 0.9654 0.5095 0.1727; 0.1678 0.7380 0.1890; 0.9984 0.6630 0.4386; 0.1377 0.8907 0.4281; 0.9999 0.5032 0.6907; 0.1345 0.7544 0.6609; 0.0259 0.6454 0.9392; 0.1331 0.8786 0.9412; 0.3364 0.9872 0.2190; 0.5065 0.2510 0.1916; 0.3316 0.1954 0.4299; 0.4903 0.4331 0.4383; 0.3318 0.9549 0.7247; 0.5229 0.2497 0.6645; 0.3547 0.1950 0.9583; 0.4956 0.4199 0.9941; 0.3460 0.5178 0.2029; 0.5042 0.7351 0.2047; 0.3179 0.6668 0.4340; 0.5266 0.9045 0.4357; 0.3188 0.5033 0.6698; 0.5371 0.7506 0.6663; 0.3198 0.6647 0.9763; 0.5186 0.8732 0.9263; 0.6704 0.0040 0.2112; 0.8364 0.2647 0.1883; 0.6720 0.1732 0.4360; 0.8402 0.4164 0.4221; 0.6678 0.0082 0.6891; 0.8394 0.2533 0.6858; 0.6600 0.2192 0.9313; 0.8486 0.4251 0.9393; 0.6771 0.5047 0.2030; 0.8170 0.7479 0.2129; 0.6720 0.6605 0.4298; 0.8339 0.9169 0.4497; 0.7008 0.5086 0.6708; 0.8380 0.7545 0.6997; 0.6390 0.6352 0.9235; 0.8453 0.9471 0.9165"}}, "run_times": ["one phase's search with PET-MAD, and its r²SCAN+rVV10 relaxations in our DFT code, 2 runs (96 atoms): 177 to 257 s each on 8 vCPUs (AMD EPYC).", "one phase's r²SCAN+rVV10 relaxations in our DFT code as a clamped film, with starts and steps from PET-MAD (96 atoms): 117 s on 8 vCPUs (AMD EPYC).", "one route's r²SCAN+rVV10 relaxations and elastic bands in our DFT code, with starts and steps from PET-MAD (96 atoms): 1,874 s on 8 vCPUs (AMD EPYC 9755).", "r²SCAN+rVV10 single points in our DFT code, with a search for lower electronic states and Bader charges (96 atoms): 326 s on 8 vCPUs (AMD EPYC 9755).", "the phases, bands and saddle relaxed again in r²SCAN, in our DFT code, with steps from PET-MAD (96 atoms): 737 s on 8 vCPUs (AMD EPYC 9755).", "r²SCAN single points in our DFT code, with a search for lower electronic states (96 atoms): 61 s on 8 vCPUs (AMD EPYC 9755).", "the phases, bands and saddle relaxed again in PBEsol, in our DFT code, with steps from PET-MAD (96 atoms): 542 s on 8 vCPUs (AMD EPYC 9755).", "PBEsol single points in our DFT code, with a search for lower electronic states (96 atoms): 61 s on 8 vCPUs (AMD EPYC 9755).", "the phases, bands and saddle relaxed again in LDA, in our DFT code, with steps from PET-MAD (96 atoms): 701 s on 8 vCPUs (AMD EPYC 9755).", "LDA single points in our DFT code, with a search for lower electronic states (96 atoms): 38 s on 8 vCPUs (AMD EPYC 9755).", "HSE06 single points in our DFT code, with a search for lower electronic states (96 atoms): 24 s on one H100."]}